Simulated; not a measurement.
{"formula": "Ca2Pt3", "space_group": "Cmce", "property": "relaxed structure and formation energy", "method": {"name": "r²SCAN", "program": "our DFT code", "known_error": "On alloys and other crystals with few anions or none in our tests, it missed measured formation enthalpies by 0.05 eV per atom and volumes by 1.5% on average. Its competing phases and elements may have used any of our builds. Put on one zero, their energies agreed within 0.13 meV per atom in nine of ten, but about one magnetic run in fifty ended in another state."}, "notes": ["A learned potential took the relaxation's first steps, and DFT finished it. No distortion of lower symmetry was looked for, except any that an order of spins or orbitals brings, so the crystal may be unstable against one.", "The values with spin–orbit coupling rest on a further run, with no atom moved. All the others leave it out. In our tests on six compounds, our DFT code and VASP differed by 0.01 eV per atom on average in the coupling's effect on the formation energy.", "The hull is built from a list of measured and predicted phases of these elements, in the same method. Most of those were relaxed by a learned potential and then loosely by DFT, which in a few left the potential's cell as it was.", "In our tests the cohesive energies of 22 transition metals missed by 0.4 eV per atom on average, and a compound carries its elements' errors in proportion.", "The states at the Fermi level are averaged over about 0.1 eV.", "A label such as Pt1 counts that element's sites, in the structure's order.", "The formation energy is relative to fcc Ca and fcc Pt."], "structure": {"cell": {"a": 5.4, "b": 9.489, "c": 8.217}, "sites": [["Ca", "8f", 0, 0.1563, 0.4068], ["Pt", "4a", 0, 0, 0], ["Pt", "8e", 0.25, 0.4022, 0.25]], "relaxed_in": "r²SCAN", "before_relaxation": {"source": "a calculated one from the Open Quantum Materials Database", "space_group": "Cmce", "cell": {"a": 5.414, "b": 9.507, "c": 8.297}, "sites": [["Ca", "8f", 0, 0.1569, 0.4073], ["Pt", "4a", 0, 0, 0], ["Pt", "8e", 0.25, 0.4028, 0.25]]}}, "values": {"formation_energy_eV_per_atom": -0.998, "energy_above_hull_meV_per_atom": 8, "cohesive_energy_eV_per_atom": 5.24, "band_gap_eV": 0.0, "states_at_fermi_level_per_eV_per_atom": 0.26, "unenhanced_sommerfeld_coefficient_mJ_per_K2_per_mol_of_atoms": 0.62, "density_g_per_cm3": 10.5, "volume_Å3_per_atom": 21.05, "magnetic_order": "none", "formation_energy_with_spin_orbit_eV_per_atom": -0.963, "band_gap_with_spin_orbit_eV": 0.0, "states_at_fermi_level_with_spin_orbit_per_eV_per_atom": 0.27, "dimensions_of_bonding": 3, "is_polar": false, "nearest_neighbours_Å": {"Pt–Pt": 2.63, "Ca–Pt": 2.99}, "neighbours": {"Ca": "10 Pt at 2.99 to 3.66 Å and 5 Ca (1 at 3.34, 2 at 3.58 and 2 at 3.73 Å)", "Pt1": "4 Pt at 2.63 Å and 8 Ca (4 at 3.17, 2 at 3.35 and 2 at 3.66 Å) [distorted icosahedron]", "Pt2": "4 Pt (2 at 2.63 and 2 at 2.70 Å) and 6 Ca (2 at 2.99, 2 at 3.05 and 2 at 3.18 Å)"}, "lowest_mixture_of_other_formulas": [{"formula": "CaPt2", "space_group": "Fd-3m", "share_of_atoms": 0.6, "formation_energy_eV_per_atom": -1.024, "structure_is_from": "the Materials Project"}, {"formula": "CaPt", "space_group": "P6_3/mmc", "share_of_atoms": 0.4, "formation_energy_eV_per_atom": -0.971, "structure_is_by_analogy": true}], "energy_above_that_mixture_meV_per_atom": 5}, "notes_on_the_results": {"notes": ["The crystal lies 8 meV per atom above another structure of this formula, one from Alexandria in space group Immm. That structure has a formation energy of −1.006 eV per atom and 20.8 Å³ per atom, and is listed with 5 atoms in its primitive cell. On its own mesh of k-points, that structure's gap is zero in r²SCAN.", "No lower state came from starting with parallel spins.", "Its electrons could fill whole bands, but these overlap the next by at least 1.10 eV."]}, "run_times": {"relaxation_and_ground_state": ["The learned potential PET-MAD, first guess at the structure, which DFT may not use (10 atoms): 14 s on 4 vCPUs (Intel Xeon).", "Our DFT code, r²SCAN single point, 5 runs (10 atoms): from 11 s (180 k-points, light settings) to 25 s (480 k-points) on 4 vCPUs (AMD EPYC), summing to 87 s.", "Our DFT code, r²SCAN relaxation, 2 runs (10 atoms): 11 s (180 k-points, 5 steps) and 15 s (480 k-points, 4 steps) on 16 vCPUs (AMD EPYC).", "Our DFT code, r²SCAN single point with band energies (10 atoms, 240 k-points, bands at 188 k-points): 13 s on 16 vCPUs (AMD EPYC).", "Our DFT code, r²SCAN single point with density of states (10 atoms, 108 k-points, 864-point k-mesh for the density of states): 12 s on 16 vCPUs (AMD EPYC).", "Our DFT code, r²SCAN+SOC single point with density of states (10 atoms, 108 k-points, 864-point k-mesh for the density of states): 36 s on 16 vCPUs (AMD EPYC).", "Together these used 30 vCPU-minutes."]}}